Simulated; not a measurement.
{"formula": "Ce3Pd3Bi4", "space_group": "I-43d", "property": "sound speeds, the Debye temperature, and rough estimates of the thermal conductivity", "method": {"name": "Christoffel's equation for sound, starting from the crystal as relaxed in r²SCAN+D3", "program": "dft", "in_general": "The elastic constants, from strained cells in the ground state's own method, give the speeds and the Debye temperature. Cahill's model gives the conductivity of a glass, and Slack's formula a rough one for the crystal, with no scattering calculated and the anharmonicity guessed from Poisson's ratio. In our test on 51 measured crystals, with r²SCAN's elastic constants, Slack's was typically off by a factor of 2.6, either way. The ground state's own program gives the stresses. Our own scripts fit the elastic constants to them, and apply the published formulas."}, "structure": {"cell": {"a": 10.029}, "sites": [["Ce", "12a", 0.375, 0, 0.25], ["Pd", "12b", 0.875, 0, 0.25], ["Bi", "16c", 0.0844, 0.0844, 0.0844]], "relaxed_in": "r²SCAN+D3", "starting_structure": "a calculated one from the Materials Project"}, "values": {"longitudinal_sound_speed_of_a_polycrystal_in_km/s": null, "shear_sound_speed_of_a_polycrystal_in_km/s": null, "Debye_mean_of_the_sound_speeds_in_km/s": null, "highest_sound_speed_in_any_direction_in_km/s": null, "lowest_sound_speed_in_any_direction_in_km/s": null, "acoustic_impedance_of_a_polycrystal_in_MRayl": null, "Debye_temperature_from_the_elastic_constants_in_K": null, "least_lattice_thermal_conductivity_at_300_K_by_Cahill's_model_in_W/(m_K)": null, "lattice_thermal_conductivity_at_300_K_by_Slack's_formula_in_W/(m_K)": null}, "notes_on_the_results": {"notes": ["Sound, from the elastic constants by the DFT code's r²SCAN+D3: not settled. A strained cell lies 0.7 meV per atom higher than it would if its stress were linear in the strain, so the stresses give no reliable elastic constants. That can happen where a strain lets an open shell's orbitals or spins settle into another state, or where the crystal is near an instability."], "on_the_method": {"caveats": ["Its ground state is ferrimagnetic by opposed spins, unequal in size or number, on sites that are all alike in the starting structure."]}}, "run_times": {"this_calculation": ["r²SCAN+D3 relaxation in a fixed cell for the elastic constants, with its SCF unconverged, 8 runs (20 atoms, 6×6×6 k-mesh, spin-polarised): 17 to 60 min each on 16 vCPUs, summing to 4.5 h.", "r²SCAN+D3 relaxation in a fixed cell for the elastic constants, 9 runs (20 atoms, 6×6×6 k-mesh, spin-polarised): from 28 min (4 steps) to 3.2 h (5 steps) on 16 vCPUs, summing to 12 h.", "Together these used 271 vCPU-hours."]}}